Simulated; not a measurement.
{"series": "CF2CO*, on the clean faces of conductors", "what_changes": "the face", "about": "These values are gathered from the members' own records, and the series may have further members that aren't given here. A pair of members is compared in the methods that have both. The methods disagree on it if two put it in opposite orders, each by more than any stated margin, and it's otherwise too close to tell if one is within that margin. Signs are counted likewise. A percentage is null where the mean size is within the margin. Agreement between methods doesn't show that they're right.", "quantities": [{"quantity": "the energy of CF2CO(g) → CF2CO*, in eV", "methods_and_checks": ["Plane-wave PAW DFT. rev-vdW-DF2 made the structures and vibrations, from starts that learned potentials proposed, and r²SCAN+rVV10, optB88-vdW and RPBE are single points on those structures. optB88-vdW is close kin to rev-vdW-DF2, so their agreement shows little, and RPBE has no dispersion, so it binds large fragments too weakly. A star marks what is adsorbed. Each fragment is alone in its cell on a clean face, where a film that grows is crowded and rough. Energies are electronic, with no zero-point energy unless they say so. Against 9 binding energies of H, O and small molecules on Ru, Rh and Ir, derived from measurements, the mean absolute error was 0.33 eV (29% of the mean size) in rev-vdW-DF2, 0.49 (43%) in r²SCAN+rVV10, 0.33 (29%) in optB88-vdW and 0.29 (25%) in RPBE. In rev-vdW-DF2, all of them were too strong. RPBE's error is mostly that of NH₃ and two alkanes, which it binds too weakly or not at all. In rev-vdW-DF2, 7 differences between them of over 0.2 eV (0.61 on average) were 25% off, and 100% had the right sign. So rev-vdW-DF2 missed our pass mark (0.2 eV and 25%, with differences under 50% off and 85% right in sign). Trends between faces are barely tested. No measured case had a halogen, a precursor or a large ligand, or was on Mo or a compound."], "members": [{"member": "Ir(211)", "rev-vdW-DF2": -3.41, "r²SCAN+rVV10": -4.0, "optB88-vdW": -3.28, "RPBE": -2.12}, {"member": "Ru(0001)", "rev-vdW-DF2": -3.28, "r²SCAN+rVV10": -3.75, "optB88-vdW": -3.22, "RPBE": -2.18}], "agreement": {"margin": 0.05, "all methods but RPBE": {"on_each_member's_sign": {"agree": 2, "disagree": 0}, "on_each_pair's_order": {"agree": 1, "disagree": 0}}, "all methods": {"on_each_member's_sign": {"agree": 2, "disagree": 0}, "on_each_pair's_order": {"agree": 0, "disagree": 1}}, "r²SCAN+rVV10 against rev-vdW-DF2": {"on_each_member's_sign": {"agree": 2, "disagree": 0}, "on_each_pair's_order": {"agree": 1, "disagree": 0}, "mean_difference": -0.53, "mean_absolute_difference_as_percent_of_the_mean_size": 15.8, "mean_absolute_difference_in_changes_between_members_as_percent_of_their_mean_size": 92.3}, "optB88-vdW against rev-vdW-DF2": {"on_each_member's_sign": {"agree": 2, "disagree": 0}, "on_each_pair's_order": {"agree": 1, "disagree": 0}, "mean_difference": 0.095, "mean_absolute_difference_as_percent_of_the_mean_size": 2.8, "mean_absolute_difference_in_changes_between_members_as_percent_of_their_mean_size": 53.8}, "RPBE against rev-vdW-DF2": {"on_each_member's_sign": {"agree": 2, "disagree": 0}, "on_each_pair's_order": {"agree": 0, "disagree": 1}, "mean_difference": 1.19, "mean_absolute_difference_as_percent_of_the_mean_size": 35.7, "mean_absolute_difference_in_changes_between_members_as_percent_of_their_mean_size": 146.2}}}]}